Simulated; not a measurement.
{"formula": "Sb2Se3", "space_group": "C2/m", "property": "point defect", "of": {"defect": "interstitial H"}, "method": {"name": "HSE06 supercell at one k-point, with the atoms held where r²SCAN+rVV10 left them after a search in PBEsol, and corrected for its size", "program": "VASP 6.6.1, with our DFT code for the band gap and the permittivities, our DFT code for the step to the valence-band top, and pydefect 0.10.1 for the correction", "known_error": "Hydrogen's levels were 0.09 eV from measured ones on average in eight semiconductors. Any check of this hybrid's levels against measurement, here or in the notes, used r²SCAN's step from the supercell's highest filled level to the valence-band top. None was repeated with the hybrid's own step, which is used here. That step is calculated in our DFT code, and is taken to be the same in VASP."}, "notes": ["Charges from +1 to −1 were calculated, in a supercell of 50 atoms whose images lie 9.9 Å apart. There, at one mean-value k-point, away from Γ, VASP relaxed twelve defect structures with PBEsol, and then, with r²SCAN+rVV10, the best at each charge that the defect held. A relaxation stops, often at its first step in the second functional, once it is predicted to gain under 4 meV more in the first or 8 meV in the second, and that gain is counted. One that runs out of steps may have up to 50 meV left. The size correction (after Kumagai and Oba) uses a static permittivity of 19 to 121 by axis.", "Only its likeliest places were calculated, so a lower one may have been missed. Only the nearest neighbours are listed, so longer bonds may be left out.", "The remaining notes are on the crystal's structure and ground state.", "Without spin–orbit coupling, a narrow gap in r²SCAN+rVV10 of a compound of Sb, Te, Hg or Tl can be too wide as well as too narrow."], "caution": "The crystal's structure or ground state is in some doubt; see the notes after the results.", "structure": {"cell": {"a": 14.096, "b": 4, "c": 9.913, "beta": 96.68}, "sites": [["Sb", "4i", 0.1142, 0, 0.4524], ["Sb", "4i", 0.3044, 0, 0.8632], ["Se", "4i", 0.1245, 0, 0.9616], ["Se", "4i", 0.2761, 0, 0.3452], ["Se", "4i", 0.4689, 0, 0.7088]], "relaxed_in": "r²SCAN+rVV10", "starting_structure": "a guess, made by putting other elements into another crystal's structure, and relaxing or resizing it with learned potentials"}, "values": {"host_band_gap_eV": 0.83, "stable_charges": [1, -1], "transition_levels": [{"charges": "+1/-1", "above_valence_band_eV": 0.65, "below_conduction_band_eV": 0.18}]}, "ground_state": {"method": "r²SCAN+rVV10", "program": "our DFT code", "energy_above_hull_meV_per_atom": 16, "magnetic_order": "none"}, "notes_on_the_results": {"notes": ["VASP then ran HSE06 on three of the defect's structures and on the perfect cell, with the atoms held. Those are the states that were stable in r²SCAN or might become so, and the hybrid hasn't tested any other charge. The valence-band top is the perfect cell's highest level, moved by HSE06's own step from its k-point to the true top, and the gap of 0.8 eV is HSE06's by our DFT code. These values leave out spin–orbit coupling, which narrows the ground state's gap by 0.07 eV. The step from the perfect cell's highest filled level to the valence-band top is 0.30 eV, by two HSE06 runs in our DFT code on r²SCAN+rVV10's structures: the perfect supercell at its one k-point, and the crystal's own cell on a k-mesh. Having only one k-point shifts that level, usually downwards through the exact exchange, and counting the step from it cancels that error.", "As the Fermi level rises through the gap, the defect's charge goes from +1 to −1. (+1/−1) lies 0.65 eV above the valence-band top and 0.18 eV below the conduction-band bottom. It takes more than one electron at once (negative U), and there the charge 0 lies 0.18 eV higher by a hydrogen-like estimate.", "Counting from the valence-band top, the study from r²SCAN+rVV10's energies, in the same gap, has (+1/−1) at 0.55 eV.", "At a charge of +1, it has 1 Se at 1.48 Å. At a charge of −1, it has 1 Sb at 1.73 Å, and one Sb atom has moved 1.0 Å towards it.", "The remaining notes are on the crystal's structure and ground state.", "The crystal lies 16 meV per atom above another structure of this formula, a measured one (COD 1537807) in space group Pnma, whose strongest bonds, judged by their lengths, form chains."]}, "run_times": {"this_property": ["Our DFT code, r²SCAN single point, 2 runs (10 atoms): 9 s (40 k-points) and 14 s (144 k-points) on 4 vCPUs (AMD EPYC).", "Our DFT code, r²SCAN single point with band energies (10 atoms, 96 k-points, bands at 141 k-points): 16 s on 16 vCPUs (AMD EPYC).", "Our DFT code, r²SCAN single point with band energies, 4 runs (10 atoms): from 12 s (96 k-points, bands at 10 k-points) to 18 s (96 k-points, bands at 39 k-points) on 4 vCPUs (AMD EPYC), summing to 61 s.", "Our DFT code, HSE06 single point with band energies (10 atoms, 60 k-points, bands at 7 k-points): 3.3 min on 16 vCPUs (AMD EPYC).", "Our DFT code, r²SCAN DFPT Γ-point phonons, permittivity and Born charges with their ground state (10 atoms, 144 k-points, further k-points of its own for the field's response): 2.8 min on 16 vCPUs (AMD EPYC).", "pydefect, finite-size charge corrections, 14 runs: 2 to 4 s each on 4 vCPUs, summing to 48 s.", "Our DFT code, HSE06 single point of the perfect supercell for the step to the valence-band top (50 atoms, 1 k-point): 13 s on 16 vCPUs (Intel Xeon).", "Our DFT code, HSE06 single point with band edges for the step to the valence-band top (10 atoms, 84 k-points): 28 s on 16 vCPUs (Intel Xeon).", "Its runs, timed or not, include those on the perfect crystal, and the semilocal search for the defect's structures."]}}